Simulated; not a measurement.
{"formula": "Sc4AuGaO", "space_group": "Cmcm", "property": "Mössbauer parameters", "of": {"nucleus": "197Au"}, "method": {"name": "r²SCAN", "program": "dft", "known_error": "Those of linear gold(I) were 11 to 38% too small, and those of square-planar gold(III) up to 1.9 mm/s off, most of all where the measured one is near zero."}, "notes": ["Spin–orbit coupling is left out, which can move the gradients at and beside Au. In our tests it moved some heavy elements' by next to nothing, and Bi's in Bi₂Se₃ by over half.", "The line was fitted to shifts from −1.47 to +2.45 mm/s, so one outside that range may be further off."], "structure": {"cell": {"a": 6.108, "b": 13.836, "c": 6.094}, "sites": [["Sc", "4c", 0, 0.0722, 0.25], ["Sc", "4c", 0, 0.4215, 0.25], ["Sc", "8d", 0.25, 0.25, 0], ["Au", "4c", 0, 0.8824, 0.25], ["Ga", "4c", 0, 0.6195, 0.25], ["O", "4c", 0, 0.2522, 0.25]], "relaxed_in": "r²SCAN", "starting_structure": "a calculated one from the Alexandria database"}, "values": {"sites": {"Au": {"isomer_shift_mm_per_s": null, "quadrupole_splitting_mm_per_s": 5.21, "Vzz_1e21_V_per_m2": 49.1, "asymmetry": 0.06, "Vzz_axis": "along b (towards a neighbouring Sc)"}}}, "ground_state": {"method": "r²SCAN", "program": "dft", "energy_above_hull_meV_per_atom": 80, "magnetic_order": "none"}, "notes_on_the_results": {"notes": ["The parameters are for atoms at rest. Velocities are for the γ ray of 77.3 keV. The splitting has the sign of eQVzz, for the ground level's tabulated quadrupole moment Q of +547 mb (Stone, IAEA, INDC(NDS)-0833, 2021).", "At Au the isomer shift comes out as +6.92 mm/s.", "By Löwdin's projections in the DFT code, Au's d orbitals hold 9.53 electrons, and dxy + dx²−y² − (dxz + dyz)/2 − dz² is +0.04, with z along the axis of Vzz. These counts move charge from anions to cations, so they compare only between sites with like neighbours, and to about 0.03 electron. A positive imbalance makes Vzz more positive, but uneven p orbitals, which aren't counted, often outweigh it.", "The isomer shift is against a source in Pt, from the density at the nucleus by a straight line that is fitted to the measured shifts of 12 sites. It misses those by nearly a fifth of their range, so the shift isn't given as a value."]}, "run_times": {"this_property": ["r²SCAN single point with electric field gradients (14 atoms, 864 k-points): 83 s on 4 vCPUs (Intel Xeon).", "r²SCAN single point with electric field gradients on a coarser k-mesh as a check (14 atoms, 420 k-points): 67 s on 4 vCPUs (Intel Xeon).", "r²SCAN single point (14 atoms, 420 k-points): 38 s on 16 vCPUs (Intel Xeon).", "Together these used 20 vCPU-minutes."]}}